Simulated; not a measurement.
{"material": "amorphous Hf₈₈Si₁₂ oxide", "family": "amorphous high-κ oxides", "design": {"base": "Hf", "second": "Si", "second_percent": 12, "third": null, "third_percent": 0, "fourth": null, "fourth_percent": 0, "nitrogen": 0}, "nominal_atomic_percent": {"Hf": 29.33, "O": 66.67, "Si": 4.0}, "method": "One cell of this glass, which learned potentials quenched from the melt and DFT then relaxed. One cell's values scatter about the glass's. Springs kept the hot anions from pairing. So fast a quench leaves more disorder than a real glass has, and the composition may really crystallise or unmix. VASP then calculated the cells in r²SCAN+rVV10 at one k-point, without spin. A cell counts as relaxed if no force is over 0.15 eV/Å. A learned potential proposes how the ions follow a strain or a field, and directions in which it slides are pinned. That can leave one cell's modulus a fifth too high. The moduli are Voigt's averages, an upper bound. Neighbours are counted within 1.32 times the cation's usual distance to its three nearest anions, and their means are over the cations. The mean bond length averages each kind of bond's median. The formation energy is from the elements' crystals and molecules, whose runs had their own cutoff and k-meshes, with no correction. The electrons' responses are plain r²SCAN's. The spectrum is of independent electrons on a finer mesh, with the empty bands raised by HSE06's shift. Tauc's line is fitted where α is 30,000 to 200,000 per cm, and no gap is given where it ends well below the cells' lowest transitions. The index is at 633 nm, from ε∞ in a finite field, with that spectrum's dispersion.", "check_against_measurements": {"summary": "Against measurements on dense films and bulk glasses of oxides and oxynitrides, this method's mean error, and its root-mean-square error in a change, were: density 1% low and 5% (45 cases); Young's modulus 18% low and 21% (29 cases); index 1% high and 3% (34 cases); dielectric constant κ 3% low and 37% (76 cases); Tauc gap 13% low and 23% (31 cases, and 1 with no value). Over amorphous materials of all sorts, they were 1% high and 2% for 50 bond lengths, and 1% high and 13% for 53 coordination numbers. No formation energy or thermal conductivity was compared.", "properties": {"density": {"bar": "met", "least_change_taken_as_resolved": "12%"}, "Young's modulus": {"bar": "missed, with an error in a change of 21% (23% among films), against a bar of 11% and 64% for predicting no change", "least_change_taken_as_resolved": "26%"}, "refractive index": {"bar": "missed, with an error in a change of 4.1% among films, against a bar of 3.5% and 19% for predicting no change", "least_change_taken_as_resolved": "7%"}, "dielectric constant κ": {"bar": "missed, with an error in a change of 37% (45% among films), against a bar of 15% and 90% for predicting no change", "least_change_taken_as_resolved": "57%"}, "Tauc gap": {"bar": "missed, with an error in a change of 23%, against a bar of 9% and 39% for predicting no change", "least_change_taken_as_resolved": "26%"}, "mean bond length": {"bar": "missed, with an error in a change of 2.7% among films, against a bar of 2% and 22% for predicting no change", "least_change_taken_as_resolved": "4%"}, "mean coordination number": {"bar": "missed, with an error in a change of 13% (15% among films), against a bar of 10% and 69% for predicting no change", "least_change_taken_as_resolved": "17%"}}}, "atoms_in_the_cell": {"Hf": 29, "O": 66, "Si": 4}, "density_g_per_cm3": 8.399, "youngs_modulus_gpa": 124.597, "mean_coordination": 6.0, "mean_bond_length_angstrom": 2.061, "formation_energy_ev_per_atom": -3.624, "static_dielectric_constant": 14.404, "refractive_index": 2.001, "tauc_gap_ev": 5.717, "bulk_modulus_gpa": 116.617, "shear_modulus_gpa": 47.127, "electronic_dielectric_constant": 3.897, "hse06_gap_between_levels_at_gamma_ev": 5.741, "failures": [], "structure_from_the_learned_potential": {"cubic_cell_side_angstrom": 10.8, "positions_angstrom": {"Hf": [[9.193, 4.079, 8.469], [2.768, 2.497, 9.535], [1.438, 0.489, 6.836], [5.327, 0.437, 10.175], [0.813, 5.199, 5.788], [8.616, 0.846, 8.071], [4.955, 6.448, 0.261], [3.659, 3.815, 2.152], [4.176, 8.715, 5.99], [2.392, 0.486, 1.122], [2.883, 9.028, 9.641], [4.612, 4.34, 5.215], [6.091, 2.836, 7.937], [7.59, 4.655, 3.313], [4.607, 0.986, 4.839], [10.077, 1.778, 0.593], [5.186, 8.984, 2.146], [3.344, 5.917, 7.826], [10.482, 8.625, 4.214], [7.591, 10.019, 4.874], [8.478, 9.767, 1.683], [2.733, 7.21, 3.448], [6.603, 6.049, 7.617], [1.081, 8.118, 7.109], [9.746, 2.415, 5.669], [1.255, 5.74, 10.369], [0.374, 4.561, 2.634], [10.44, 9.12, 9.905], [7.107, 8.613, 9.723]], "O": [[1.288, 8.528, 3.114], [3.408, 2.272, 0.874], [2.624, 4.496, 9.273], [10.683, 3.839, 4.558], [8.335, 1.11, 1.901], [2.049, 4.947, 1.318], [10.037, 8.033, 8.005], [4.975, 6.941, 6.678], [1.615, 9.631, 0.305], [9.313, 10.187, 3.645], [3.414, 6.841, 9.819], [8.73, 9.929, 8.969], [8.46, 0.547, 6.02], [9.919, 3.375, 1.667], [1.273, 5.886, 3.913], [1.848, 3.125, 3.147], [8.133, 2.764, 7.108], [7.676, 5.919, 1.676], [3.948, 5.402, 3.604], [4.929, 4.677, 0.932], [7.181, 4.391, 8.769], [1.221, 9.855, 8.407], [2.484, 7.622, 5.478], [3.803, 7.528, 1.63], [9.403, 5.611, 3.324], [2.803, 4.76, 6.105], [6.938, 9.302, 3.027], [3.067, 8.236, 7.757], [5.08, 9.371, 9.415], [10.525, 7.039, 5.788], [1.137, 1.751, 10.585], [9.951, 10.52, 0.493], [6.689, 3.17, 2.318], [0.536, 9.592, 5.809], [10.526, 4.78, 9.687], [7.512, 7.937, 7.724], [5.71, 10.076, 5.653], [6.135, 6.725, 9.411], [9.141, 2.248, 9.599], [10.508, 3.87, 6.956], [8.353, 2.762, 4.102], [3.266, 10.635, 6.0], [6.456, 0.922, 3.826], [4.837, 2.394, 9.446], [3.282, 0.307, 9.854], [6.505, 5.034, 4.927], [0.708, 0.993, 2.274], [5.01, 4.604, 7.444], [9.32, 8.02, 2.51], [8.828, 8.189, 0.029], [6.963, 10.299, 0.255], [10.461, 1.27, 7.334], [5.143, 2.355, 6.192], [8.617, 5.86, 7.122], [8.546, 8.338, 5.505], [10.561, 6.099, 1.168], [4.324, 8.535, 3.953], [4.395, 10.554, 1.271], [4.403, 2.852, 3.875], [0.799, 1.423, 5.002], [6.617, 0.918, 8.562], [2.931, 0.736, 3.42], [1.053, 7.651, 9.79], [2.395, 1.951, 7.711], [6.207, 7.947, 0.781], [1.354, 6.127, 7.63]], "Si": [[1.526, 1.58, 3.556], [8.98, 7.482, 6.876], [9.171, 6.525, 1.908], [7.45, 1.916, 2.989]]}}, "structure_relaxed_by_dft": {"cubic_cell_side_angstrom": 10.785, "positions_angstrom": {"Hf": [[9.176, 4.067, 8.471], [2.759, 2.484, 9.524], [1.421, 0.483, 6.83], [5.31, 0.442, 10.169], [0.815, 5.178, 5.79], [8.595, 0.839, 8.063], [4.971, 6.443, 0.267], [3.65, 3.808, 2.146], [4.168, 8.71, 5.989], [2.375, 0.486, 1.13], [2.885, 9.007, 9.637], [4.611, 4.321, 5.206], [6.078, 2.828, 7.932], [7.586, 4.663, 3.276], [4.601, 0.979, 4.837], [10.049, 1.778, 0.604], [5.177, 8.974, 2.153], [3.348, 5.904, 7.808], [10.471, 8.6, 4.21], [7.584, 9.999, 4.865], [8.466, 9.757, 1.682], [2.731, 7.192, 3.445], [6.597, 6.039, 7.612], [1.085, 8.103, 7.108], [9.723, 2.414, 5.663], [1.278, 5.739, 10.344], [0.366, 4.564, 2.627], [10.436, 9.101, 9.9], [7.1, 8.607, 9.708]], "O": [[1.291, 8.514, 3.1], [3.411, 2.256, 0.874], [2.632, 4.483, 9.257], [10.651, 3.838, 4.546], [8.331, 1.106, 1.909], [2.046, 4.932, 1.314], [10.028, 8.022, 8.004], [4.969, 6.934, 6.677], [1.6, 9.611, 0.305], [9.306, 10.173, 3.648], [3.425, 6.816, 9.804], [8.723, 9.91, 8.97], [8.442, 0.554, 6.009], [9.876, 3.39, 1.662], [1.26, 5.883, 3.915], [1.835, 3.124, 3.142], [8.111, 2.757, 7.112], [7.667, 5.911, 1.626], [3.928, 5.382, 3.601], [4.927, 4.667, 0.932], [7.163, 4.385, 8.766], [1.219, 9.85, 8.395], [2.479, 7.605, 5.477], [3.801, 7.508, 1.626], [9.394, 5.624, 3.288], [2.805, 4.747, 6.09], [6.929, 9.292, 3.027], [3.068, 8.223, 7.752], [5.077, 9.359, 9.402], [10.505, 7.025, 5.791], [1.13, 1.756, 10.581], [9.936, 10.51, 0.485], [6.678, 3.166, 2.301], [0.544, 9.571, 5.797], [10.529, 4.78, 9.662], [7.507, 7.93, 7.712], [5.706, 10.052, 5.652], [6.143, 6.725, 9.406], [9.132, 2.236, 9.582], [10.485, 3.863, 6.953], [8.337, 2.763, 4.096], [3.259, 10.623, 5.997], [6.446, 0.92, 3.822], [4.822, 2.387, 9.434], [3.265, 0.306, 9.842], [6.498, 5.032, 4.895], [0.681, 1.007, 2.267], [5.011, 4.597, 7.424], [9.307, 8.017, 2.503], [8.818, 8.16, 0.043], [6.952, 10.302, 0.259], [10.44, 1.271, 7.325], [5.144, 2.35, 6.183], [8.607, 5.847, 7.118], [8.534, 8.323, 5.498], [10.57, 6.114, 1.143], [4.315, 8.52, 3.955], [4.372, 10.528, 1.268], [4.38, 2.83, 3.868], [0.785, 1.426, 5.0], [6.602, 0.911, 8.553], [2.907, 0.721, 3.415], [1.081, 7.647, 9.746], [2.394, 1.95, 7.693], [6.208, 7.954, 0.788], [1.36, 6.113, 7.622]], "Si": [[1.508, 1.58, 3.553], [8.974, 7.468, 6.87], [9.161, 6.538, 1.854], [7.436, 1.919, 2.986]]}}, "run_times": ["melt and quench on the learned potential PET-MAD-S 1.6 (with VASP's single points, to correct its pressure), 6 runs (99 atoms): 3,299 to 7,739 s each on 4 vCPUs (AMD EPYC, Intel Xeon).", "r²SCAN+rVV10 relaxation in VASP, 6 runs (99 atoms): 242 to 2,889 s each on 16 vCPUs (AMD EPYC, Intel Xeon).", "r²SCAN response to a field in VASP, 4 runs (99 atoms): 1,080 to 3,449 s each on 16 vCPUs (AMD EPYC, Intel Xeon).", "r²SCAN+rVV10 force constants in VASP, 4 runs (99 atoms): 465 to 648 s each on 16 vCPUs (AMD EPYC, Intel Xeon).", "r²SCAN+rVV10 elastic constants in VASP, 6 runs (99 atoms): 798 to 1,138 s each on 16 vCPUs (AMD EPYC, Intel Xeon).", "HSE06 levels in VASP, 4 runs (99 atoms): 181 to 252 s each on 16 vCPUs (AMD EPYC, Intel Xeon).", "r²SCAN optical spectrum in VASP, 4 runs (99 atoms): 606 to 772 s each on 16 vCPUs (AMD EPYC, Intel Xeon)."]}